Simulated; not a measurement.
{"formula": "Lu4Zr3O12", "space_group": "P1", "property": "point defect", "of": {"defect": "Nb on Zr's site", "site": ["Zr", "1a", 0.3924, 0.6916, 0.8607]}, "method": {"name": "DD-RSH-CAM supercell at one k-point, with the atoms held where r²SCAN left them after a search in PBEsol, and corrected for its size", "program": "VASP 6.6.1, with our DFT code for the band gap and the permittivities, and pydefect 0.10.1 for the correction", "known_error": "Seventeen donors' levels were 0.19 eV from measured ones on average, but the six deeper than 0.1 eV were 0.4 off and the worst 1.7."}, "notes": ["VASP then ran DD-RSH-CAM on five of the defect's structures and on the perfect cell, with the atoms held. Those are the states that were stable in r²SCAN or might become so, with any other spin that lay lowest in PBEsol but that neither of the two could hold, and the hybrid hasn't tested any other charge. The valence-band top is the perfect cell's highest level, moved by r²SCAN's step from its k-point to the true top, and the gap of 7.2 eV is DD-RSH-CAM's by our DFT code. DD-RSH-CAM's share of exact exchange falls from 100% at short range to 23% at long range, which is the inverse of the crystal's electronic permittivity, and is half way between at 0.3 Å. Where a band edge is made of d levels whose shell isn't full, DD-RSH-CAM's gap can be far too wide: by 1 to 3 eV in the monoxides from MnO to NiO (Liu et al., 2020, J. Phys.: Condens. Matter 32, 015502). In our tests it is 0.7 eV too wide in TiO₂, whose shell is empty, and in LiCoO₂, whose cobalt has no moment, it is 6.5 eV where HSE06 gives 4.2.", "Where Nb has a partly filled d or f shell, its levels are less sure, since its structures and spins come from semilocal functionals, and a hybrid too can misplace such a shell.", "Each charge's spin was chosen at a k-point that splits degenerate levels, and in PBEsol unless another came close there, so a higher one may be the true one. Only the nearest neighbours are listed, so longer bonds may be left out.", "The remaining notes are on the crystal's structure and ground state.", "The gap in r²SCAN is typically 20 to 30% too narrow, by our tests."], "caution": "Some of these results are doubtful; see the notes after them.", "values": {"host_band_gap_eV": 7.23, "stable_charges": [1, 0, -1, -3], "transition_levels": [{"charges": "+1/0", "above_valence_band_eV": 4.56, "below_conduction_band_eV": 2.67}, {"charges": "0/-1", "above_valence_band_eV": 5.68, "below_conduction_band_eV": 1.55}, {"charges": "-1/-3", "above_valence_band_eV": 6.33, "below_conduction_band_eV": 0.91}]}, "structure": {"cell": {"a": 6.299, "b": 6.316, "c": 6.323, "alpha": 99.11, "beta": 99.59, "gamma": 99.35}, "sites": [["Lu", "1a", 0, 0, 0], ["Lu", "1a", 0.0888, 0.5499, 0.2497], ["Lu", "1a", 0.5334, 0.2961, 0.1751], ["Lu", "1a", 0.7014, 0.8251, 0.469], ["Zr", "1a", 0.2505, 0.0791, 0.5487], ["Zr", "1a", 0.3924, 0.6916, 0.8607], ["Zr", "1a", 0.7807, 0.3843, 0.7216], ["O", "1a", 0.0733, 0.5954, 0.9026], ["O", "1a", 0.2138, 0.256, 0.2942], ["O", "1a", 0.3155, 0.7618, 0.544], ["O", "1a", 0.3358, 0.0069, 0.9359], ["O", "1a", 0.4482, 0.3698, 0.7642], ["O", "1a", 0.4697, 0.6304, 0.1752], ["O", "1a", 0.5707, 0.1211, 0.4586], ["O", "1a", 0.7136, 0.7542, 0.8036], ["O", "1a", 0.817, 0.5025, 0.442], ["O", "1a", 0.8163, 0.2733, 0.0268], ["O", "1a", 0.9744, 0.125, 0.6782], ["O", "1a", 0.9806, 0.8699, 0.2945]], "relaxed_in": "r²SCAN", "starting_structure": "a guess, made by putting other elements into another crystal's structure, and relaxing or resizing it with learned potentials"}, "ground_state": {"method": "r²SCAN", "program": "our DFT code", "energy_above_hull_meV_per_atom": 0, "magnetic_order": "none"}, "notes_on_the_results": {"notes": ["Charges from +1 to −3 were calculated, in a supercell of 76 atoms whose images lie 9.6 Å apart. There, at one mean-value k-point, away from Γ, VASP relaxed 23 defect structures with PBEsol, and then, with r²SCAN, the best at each charge that the defect held. A relaxation stops, often at its first step in the second functional, once it is predicted to gain under 4 meV more in the first or 8 meV in the second, and that gain is counted. One that runs out of steps may have up to 50 meV left. The size correction (after Kumagai and Oba) uses a static permittivity of 19 to 23 by axis. Of three sites it is on the one that is lowest at a charge of +1, by 0.32 and 0.35 eV in PBEsol. Its other charges were started only there, and on another site its levels may differ.", "As the Fermi level rises through the gap, the defect's charge goes from +1 to 0, then −1, then −3. (+1/0) lies 4.56 eV above the valence-band top and 2.67 eV below the conduction-band bottom. (0/−1) lies 5.68 eV above the valence-band top and 1.55 eV below the conduction-band bottom. (−1/−3) lies 6.33 eV above the valence-band top and 0.91 eV below the conduction-band bottom. It takes more than one electron at once (negative U), and there the charge −2 lies 0.14 eV higher.", "Counting from the valence-band top, the study from r²SCAN's energies, in HSE06's gap of 6.0 eV, has (+1/0) at 4.00 eV; (0/−1) at 4.89 eV; (−1/−2) at 5.26 eV; (−2/−3) at 5.32 eV. That puts (+1/0) 1.95 eV, (0/−1) 1.07 eV, (−1/−2) 0.69 eV and (−2/−3) 0.63 eV below HSE06's conduction-band bottom.", "At a charge of +1, it has 6 O at 1.97 to 2.07 Å, where Zr had 6 O at 2.07 to 2.13 Å. At a charge of 0, with one unpaired electron and 92% of the atoms' spin on one Nb, it has 6 O at 2.06 to 2.12 Å, where Zr had 6 O at 2.07 to 2.13 Å. At a charge of −1, with two unpaired electrons and 92% of the atoms' spin on one Nb, it has 6 O at 2.12 to 2.22 Å, where Zr had 6 O at 2.07 to 2.13 Å. At a charge of −3, with two unpaired electrons and 88% of the atoms' spin on one Nb, it has 6 O at 2.17 to 2.37 Å, where Zr had 6 O at 2.07 to 2.13 Å, and lies 0.4 Å off the site.", "At a charge of −2, DD-RSH-CAM leaves a force of 0.8 eV/Å, net of any in the perfect cell, on an atom of a localised state that misses being stable by 0.14 eV, so that state might gain up to some tenths of an eV by relaxing.", "In r²SCAN another spin lay about as low at a charge of −3. The hybrid may not have been run with that spin, so such a charge may be more stable than it seems here.", "In the study in r²SCAN, the last electron at a charge of −3 is bound hardly more deeply, if at all, than one that traps itself in the perfect crystal, which gains 0.72 eV with its self-interaction avoided. So it may belong or pass to the host, and that charge may not be stable.", "Another form of this crystal is 2 meV per atom lower, so this one may be unstable to a distortion that this supercell can't hold."]}, "run_times": {"this_property": ["Our DFT code, r²SCAN DFPT permittivity and Born charges with their ground state (19 atoms, 48 k-points, further k-points of its own for the field's response): 25 s on 16 vCPUs (AMD EPYC).", "Our DFT code, RPA@r²SCAN dielectric matrix at one q-point with its ground state (19 atoms, 2 k-points, 1,002 empty bands, 150 eV screening cutoff): 35 s on 16 vCPUs (Intel Xeon).", "Our DFT code, DD-RSH-CAM single point (19 atoms, 3×3×3 k-mesh): 2.6 min on 16 vCPUs (Intel Xeon).", "Our DFT code, DD-RSH-CAM's screened stand-in single point with band energies (19 atoms, 3×3×3 k-mesh, bands at 9 k-points): 5.0 min on 16 vCPUs (Intel Xeon).", "Our DFT code, r²SCAN single point (19 atoms, 48 k-points): 23 s on 4 vCPUs (AMD EPYC).", "Our DFT code, HSE06 single point with band energies (19 atoms, 3×3×3 k-mesh, bands at 9 k-points): 3.9 min on 16 vCPUs (AMD EPYC).", "Our DFT code, r²SCAN single point with band energies (19 atoms, 100 k-points, bands at 4 k-points): 18 s on 16 vCPUs (AMD EPYC).", "Our DFT code, r²SCAN DFPT Γ-point phonons, permittivity and Born charges with their ground state (19 atoms, 48 k-points, further k-points of its own for the field's response): 88 s on 16 vCPUs (AMD EPYC).", "pydefect, finite-size charge corrections, 29 runs: 1 to 4 s each on 4 vCPUs, summing to 74 s.", "Its runs, timed or not, include those on the perfect crystal, and the semilocal search for the defect's structures."]}}